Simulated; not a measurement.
{"formula": "Rb2PaWO6", "space_group": "Fm-3m", "property": "Bader charges", "method": {"name": "r²SCAN, with Bader's analysis of the density", "program": "our DFT code", "known_error": "In our tests on over 100 crystals, our DFT code's and VASP's mean charges of an element differed by 0.01 e in the median, and by about 0.3 e at most, in perchlorates, where our DFT code's match a calculation with all the electrons."}, "notes": ["A Bader charge is not an oxidation state: in a salt it's usually smaller, and in an alloy it also counts how the atoms share the space.", "Our own script averages the atoms' charges, and gives any maximum of the density on a bond between two like atoms of a non-metal or metalloid to those atoms.", "Electrons between the atoms, as in an electride, count as an atom's unless the density has a maximum there.", "The values leave out spin–orbit coupling.", "The remaining notes are on the crystal's structure and ground state.", "Few compounds of Pa have been made, so a missing competing phase is likelier than usual.", "Without a U, r²SCAN can turn an insulating oxide or halide with moments into a metal.", "The magnetic orders were compared without spin–orbit coupling, which is strong on W, and can change which is lowest.", "r²SCAN can give a metal moments that are too large, or that the real one lacks, and can choose the wrong order."], "caution": "The crystal's structure or ground state is in some doubt; see the notes after the results.", "values": {"mean_charges_e": {"Rb": 0.83, "Pa": 2.88, "W": 2.9, "O": -1.24}, "mean_basin_volumes_Å3": {"Rb": 20.4, "Pa": 15.9, "W": 9.5, "O": 13.4}}, "structure": {"cell": {"a": 8.367}, "sites": [["Rb", "8c", 0.25, 0.25, 0.25], ["Pa", "4a", 0, 0, 0], ["W", "4b", 0.5, 0.5, 0.5], ["O", "24e", 0.2643, 0, 0]], "relaxed_in": "r²SCAN", "starting_structure": "a calculated one from the Alexandria database"}, "ground_state": {"method": "r²SCAN", "program": "our DFT code", "energy_above_hull_meV_per_atom": 88, "magnetic_order": "ferromagnetic"}, "notes_on_the_results": {"notes": ["The remaining notes are on the crystal's structure and ground state.", "The crystal's relaxation began in space group I4/mmm with 10 atoms in the primitive cell, and ended within 0.03 Å of the higher symmetry of space group Fm-3m.", "The W ions lie on a symmetry axis and, by a rough count from the net moment, may have their d level partly filled. Uniform strains that split it led to no clearly lower state, but no run started from a Jahn–Teller distortion that alternates from ion to ion. So r²SCAN could have missed a gap that needs such a distortion, or an order of the orbitals or charges."]}, "run_times": {"this_property": ["Our DFT code, r²SCAN single point with Bader charges (10 atoms, 864 k-points, spin-polarised): 76 s on 4 vCPUs (Intel Xeon)."]}}